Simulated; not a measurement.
{"formula": "Ag2Cr2TiSe6", "space_group": "P-31m", "property": "vacancy", "of": {"defect": "Se vacancy", "charge": 0}, "method": {"name": "r²SCAN supercell, relaxed in a fixed cell", "program": "dft", "known_error": "In 25 pure metals the vacancy's energy was 0.3 eV from the measured one on average and up to 1.1 eV off, and five vacancies other than O's in compounds with a gap were 0.2 to 1.1 eV too low; no alloy or metallic compound was checked, and of magnetic compounds only two oxides, whose O vacancies were 0.3 and 0.9 eV too high."}, "notes": ["It is in an antiferromagnetic supercell of 66 atoms that repeats every 11.0 Å.", "In the compound the chemical potential of Se is at most its element's, and wherever it is lower, the vacancy costs less by as much.", "Only the neutral defect was calculated, though in a crystal with a gap a charged one may cost less.", "The remaining notes are on the crystal's structure and ground state.", "r²SCAN can choose the wrong magnetic order, or give one to a crystal that really has none."], "caution": "The crystal's structure or ground state is in some doubt; see the notes after the results.", "structure": {"cell": {"a": 6.365, "c": 6.62}, "sites": [["Ag", "2c", "1/3", "2/3", 0], ["Cr", "2d", "1/3", "2/3", 0.5], ["Ti", "1b", 0, 0, 0.5], ["Se", "6k", 0.3323, 0, 0.2826]], "relaxed_in": "r²SCAN", "starting_structure": "a calculated one from the Alexandria database"}, "values": {"formation_energy_with_its_atom_put_in_its_element_eV": 2.36, "the_same_with_no_atom_moved_eV": 2.78, "element_as": "trigonal Se (space group P3_121)", "change_of_net_moment_muB": null}, "ground_state": {"method": "r²SCAN", "program": "dft", "energy_above_hull_meV_per_atom": 15, "magnetic_order": "antiferromagnetic"}, "notes_on_the_results": {"notes": ["A magnetic order or a slight distortion makes its Se atoms unlike, and this is the cheapest that was calculated.", "Relaxing moves the nearest atoms: 1 Ti by 0.39 Å outwards; 2 Cr by 0.05 Å outwards; 2 Ag by 0.48 Å inwards. The only distance that shortens by 0.4 Å or more, to under 3.6 Å, is Ag–Ag, from 3.68 to 2.90 Å.", "It has a net moment of 1.06 μB. This cell's electrons don't divide between the spins in whole numbers, as a lone defect's would, so its moment is unsure. The crystal's gap in r²SCAN is 0.50 eV, and the vacancy leaves 1.0 electrons in it, about 0.4 eV above the valence band (from 0.1 to 0.5 eV in this cell), and 0.5 empty states in it, about 0.4 eV above the valence band (from 0.1 to 0.5 eV in this cell). In so small a cell, the vacancy's energy can lie 0.5 eV from a lone one's.", "A learned potential (PET-OMat) gave DFT its first guesses. It finds the crystal itself ready to distort, which may be its own error, so it didn't look for other minima, and one may be lower. From the undistorted crystal, DFT reached the same energy. Also relaxed: another Se, at the same energy (its largest move is Ag's 0.49 Å, its shortest new contact is Ag–Ag at 2.90 Å and its highest filled level lies about 0.4 eV above the valence band).", "The remaining notes are on the crystal's structure and ground state.", "The crystal's relaxation moved far from the starting structure.", "The crystal's relaxation began in space group C2/m with 11 atoms in the primitive cell, and ended within 0.03 Å of the higher symmetry of space group P-31m.", "Without a U, the gap in r²SCAN of a compound with moments on an open d shell can be several times too narrow."]}, "run_times": {"this_property": ["The learned potential PET-OMat, relaxations of a supercell with a vacancy (65 atoms, 2 defect positions): 41 s on 16 vCPUs (Intel Xeon).", "r²SCAN relaxation in a fixed cell, 5 runs (9 k-points, spin-polarised): from 2.4 min (65 atoms, 8 steps) to 4.0 min (66 atoms, 8 steps) on 16 vCPUs (AMD EPYC), summing to 17 min.", "r²SCAN single point, 11 runs (spin-polarised): from 29 s (22 atoms, 27 k-points) to 4.3 min (65 atoms, 36 k-points) on 16 vCPUs, summing to 18 min.", "Together these used 9.6 vCPU-hours.", "Its runs, timed or not, include those on the perfect crystal, but not any shared ones behind its element's energy."]}}